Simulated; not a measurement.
{"formula": "Sc2Fe2GeSiB", "space_group": "Cm", "property": "relaxed structure and formation energy", "method": {"name": "r²SCAN", "program": "dft", "known_error": "On magnetic metals in our tests, it missed measured formation enthalpies by 0.08 eV per atom and volumes by 2% on average. Its competing phases and elements may have used any of our builds. Put on one zero, their energies agreed within 0.13 meV per atom in nine of ten, but about one magnetic run in fifty ended in another state."}, "notes": ["A learned potential took the relaxation's first steps, and DFT finished it. No distortion of lower symmetry was looked for, except any that an order of spins or orbitals brings, so the crystal may be unstable against one.", "The hull is built from a list of measured and predicted phases of these elements, in the same method. Most of those were relaxed by a learned potential and then loosely by DFT, which in a few left the potential's cell as it was.", "In our tests the cohesive energies of 22 transition metals missed by 0.4 eV per atom on average, and a compound carries its elements' errors in proportion.", "The states at the Fermi level are averaged over about 0.1 eV.", "A label such as Sc1 counts that element's sites, in the structure's order.", "Our list of phases has no other structure of this formula, so none was compared.", "r²SCAN puts the magnetic metals Cr, Fe and Co too low in energy beside many of their compounds, so one that has been made can seem unstable, most of all where that element is among its competing phases. In our tests, the formation energies of CoSb, Co₂P, Zr₂Co, HfCo₂, FeGe, FeSi and Cr₃Si lay about 0.1 to 0.2 eV per atom above measured ones, but those of Pt's alloys with Cr or Fe (CrPt₃, FePt, FePt₃ and Fe₃Pt) lay about as far below.", "r²SCAN can give a metal moments that are too large, or that the real one lacks, and can choose the wrong order."], "values": {"formation_energy_eV_per_atom": -0.49, "energy_above_hull_meV_per_atom": 166, "cohesive_energy_eV_per_atom": 5.08, "band_gap_eV": 0.0, "states_at_fermi_level_per_eV_per_atom": 0.4, "unenhanced_sommerfeld_coefficient_mJ_per_K2_per_mol_of_atoms": 0.93, "density_g_per_cm3": 5.12, "volume_Å3_per_atom": 14.51, "magnetic_order": "ferrimagnetic", "kind_of_order_is_decided_in_this_method": true, "net_moment_μB_per_formula_unit": 0.11, "dimensions_of_bonding": 3, "is_polar": true, "nearest_neighbours_Å": {"Fe–B": 1.83, "Fe–Si": 2.22, "Fe–Ge": 2.29, "Sc–B": 2.5}, "neighbours": {"Sc1": "2 B at 2.50 Å (103° apart), 3 Si (1 at 2.90 and 2 at 3.00 Å), 2 Ge at 2.90 Å, 6 Fe at 2.96 to 3.18 Å and 4 Sc (1 at 3.14, 1 at 3.59 and 2 at 3.64 Å) [1 more Ge at 3.47 Å]", "Sc2": "2 B at 2.53 Å (102° apart), 3 Ge (1 at 2.93 and 2 at 2.98 Å), 2 Si at 2.93 Å, 6 Fe at 2.98 to 3.18 Å and 4 Sc (1 at 3.14, 1 at 3.59 and 2 at 3.64 Å) [1 more Si at 3.40 Å]", "Fe1": "1 B at 1.83 Å, 2 Si at 2.22 Å, 1 Ge at 2.35 Å, 2 Fe at 2.79 Å and 6 Sc at 2.96 to 3.18 Å", "Fe2": "1 B at 1.83 Å, 1 Si at 2.26 Å, 2 Ge at 2.29 Å, 2 Fe at 2.79 Å and 6 Sc at 3.00 to 3.18 Å", "Ge": "3 Fe (2 at 2.29 and 1 at 2.35 Å), 1 Si at 2.57 Å and 5 Sc (2 at 2.90, 1 at 2.93 and 2 at 2.98 Å)", "Si": "3 Fe (2 at 2.22 and 1 at 2.26 Å), 1 Ge at 2.57 Å and 5 Sc (1 at 2.90, 2 at 2.93 and 2 at 3.00 Å)", "B": "2 Fe at 1.83 Å (179° apart) and 4 Sc (2 at 2.50 and 2 at 2.53 Å) [BFe₂Sc₄ octahedron, angles 77 to 103°]"}, "shortest_distances_of_other_pairs_Å": {"Ge–Ge": 3.92, "Si–Si": 3.92}, "lowest_mixture_of_other_formulas": [{"formula": "ScFe2Si2", "space_group": "Pbcm", "share_of_atoms": 0.292, "formation_energy_eV_per_atom": -0.567, "structure_is_from": "the Materials Project"}, {"formula": "ScB2", "space_group": "P6/mmm", "share_of_atoms": 0.214, "formation_energy_eV_per_atom": -0.903, "structure_is_from": "the Materials Project"}, {"formula": "Fe13Si2", "space_group": "C2/m", "share_of_atoms": 0.195, "formation_energy_eV_per_atom": -0.133, "structure_is_by_analogy": true}, {"formula": "ScGe", "space_group": "Cmcm", "share_of_atoms": 0.182, "formation_energy_eV_per_atom": -0.895, "structure_is_from": "the Materials Project"}, {"formula": "Sc5Ge4", "space_group": "Pnma", "share_of_atoms": 0.117, "formation_energy_eV_per_atom": -0.927, "structure_is_from": "the Materials Project"}], "energy_above_that_mixture_meV_per_atom": 166}, "structure": {"cell": {"a": 10.336, "b": 3.922, "c": 6.462, "beta": 129.16}, "sites": [["Sc", "2a", 0, 0, 0], ["Sc", "2a", 0.1175, 0, 0.5828], ["Fe", "2a", 0.3429, 0, 0.1766], ["Fe", "2a", 0.7661, 0, 0.3911], ["Ge", "2a", 0.4058, 0, 0.5948], ["Si", "2a", 0.7188, 0, 0.9986], ["B", "2a", 0.5553, 0, 0.2861]], "relaxed_in": "r²SCAN", "before_relaxation": {"source": "a calculated one from the Open Quantum Materials Database", "space_group": "Cm", "cell": {"a": 10.288, "b": 3.915, "c": 6.449, "beta": 128.66}, "sites": [["Sc", "2a", 0, 0, 0], ["Sc", "2a", 0.1204, 0, 0.5864], ["Fe", "2a", 0.3434, 0, 0.1776], ["Fe", "2a", 0.7672, 0, 0.3897], ["Ge", "2a", 0.407, 0, 0.5968], ["Si", "2a", 0.7198, 0, 0.9969], ["B", "2a", 0.5568, 0, 0.2881]]}}, "notes_on_the_results": {"notes": ["The formation energy is relative to hcp Sc (ferromagnetic in r²SCAN, unlike the real metal; the moments lower that metal by about 40 meV per Sc atom), ferromagnetic bcc Fe, diamond Ge, diamond Si and α-rhombohedral B."]}, "run_times": {"relaxation_and_ground_state": ["The learned potential PET-OMat, first guess at the structure, which DFT may not use (7 atoms): 7 s on 4 vCPUs (Intel Xeon).", "r²SCAN single point, 2 runs (7 atoms, 96 k-points, spin-polarised): 82 to 98 s each on 4 vCPUs (Intel Xeon).", "r²SCAN single point, 4 runs (spin-polarised, light settings): from 48 s (7 atoms, 400 k-points) to 5.5 min (14 atoms, 240 k-points) on 16 vCPUs, summing to 8.2 min.", "r²SCAN relaxation, 4 runs (7 atoms, 360 k-points): from 7 s (6 steps) to 38 s (spin-polarised, 8 steps) on 16 vCPUs, summing to 87 s.", "r²SCAN single point, 4 runs (7 atoms, light settings): from 17 s (450 k-points) to 19 s (540 k-points) on 4 vCPUs (Intel Xeon), summing to 71 s.", "r²SCAN single point, 18 runs: from 12 s (7 atoms, 450 k-points, spin-polarised, light settings) to 2.4 min (14 atoms, 270 k-points, spin-polarised, light settings) on 16 vCPUs, summing to 17 min.", "r²SCAN relaxation, with its SCF unconverged (7 atoms, 360 k-points, spin-polarised): 2.9 min on 16 vCPUs (Intel Xeon).", "r²SCAN relaxation (7 atoms, 360 k-points, spin-polarised, 11 steps): 9.9 min on 16 vCPUs (Intel Xeon).", "r²SCAN single point with band energies (7 atoms, 864 k-points, bands at 596 k-points, spin-polarised): 48 s on 16 vCPUs (Intel Xeon).", "Together these used 11 vCPU-hours."]}}